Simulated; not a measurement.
{"kind": "the pinning of a ferroelectric domain wall by a point defect", "material": "AlN", "phase": "wurtzite (P6₃mc), whose non-polar parent has flat hexagonal layers. That phase is assumed, and needn't be the stable one, nor switch in practice", "condition": "on its own relaxed lattice", "wall": "180° wall on (10-10), the zigzag inversion boundary IDB*", "defect": "Mg in place of Al paired with Hf in place of Al, neutral", "site": "at (0.333, 0.667, 0) and (−0.667, −0.333, 0) of the non-polar parent's cell", "method": "Plane-wave PAW DFT at 0 K, with no applied field and no zero-point energy, in our DFT code, whose builds are named with the runs below. The main method is r²SCAN+rVV10, on whose forces the structures were relaxed. The periodic cell has 216 sites and two walls, and is 24 Å long. Its vectors are held at the clean cell's, midway through a step. The defect repeats every 9.3 Å along the wall, one to 93 Å², and every energy is for that area. One wall was put at 4 places, 2.7 Å apart. At each, the defect began on its own site, wherever the switching had carried that, and its diffusion wasn't searched. Deep in a domain the defect lies 7.6 Å or more from either wall. Each time DFT relaxed it, the learned potential PET-MAD then relaxed 11 shaken copies, and DFT tried the lowest other forms that it found, and those from the wall's other places, if any. A wall's stated distance leaves out any slide or lean of under a fifth of a step. At its lowest place, the host's moves and any empty site count from a clean cell whose wall lies only about there, which can shift them by 0.1 Å or more. A climbing elastic band joins each place to the next. It began on the clean wall's path, and on another too where PET-MAD found a lower one from other orders of the moving rows. The wall was held flat, so that all the rows of atoms in one plane reverse together, and PET-MAD proposed the band's steps. A wall that moves row by row meets lower barriers. The values in r²SCAN, PBEsol, LDA and HSE06 are single points on the main method's structures, stretched to each one's own lattice, which tend to agree better than separate relaxations would. Our DFT code's energies are on a shifted 2×2×1 k-mesh, at a cutoff of 540 eV (510 in HSE06). Its search for lower electronic states was on for each of those points, which were closed shells, without spin.", "numerical_checks": "For 55 cases in AlN, GaN and ZnO, a cell of 1.5 or 2 times the area, with longer columns, changed 54 bindings by 0.012 eV on average (7% of their mean size, and 0.15 eV at most, though some under 0.04 eV rose by half or more), and one by 0.22 eV, or 46% (GaN's N vacancy with a charge of +3, which took another form in the wider cell). But the barrier through the defect, less the clean wall's, fell in 46 of the 47 that have one, on average by about 100% of its mean size, and in nine enough to change its sign. For three defects in PbTiO₃, at 2.25 times the area, those two changes were 27% and 87%. For six at HfO₂'s Pbca wall, at twice the area, they were 7% and 104%, and for a charged vacancy the second changed sign. At another of HfO₂'s (010) walls three bindings fell by 8 to 38%, most for a charged vacancy that had held the wall partway through a step. So barriers, and such bindings, hold only for the cell that is named. Other walls of fluorites, and the niobates, hadn't been compared so. In 16 cases VASP's bindings on the same structures differed by 4% on average. Three times as many shaken copies changed none of 15 defects in AlN, HfO₂ and PbTiO₃ by over 1 meV, but shakes can miss a lower form altogether. Only fluorites can have had such starts, and the method says if they did. ", "series": ["The 180° wall on (10-10), the zigzag inversion boundary IDB*, in AlN, on its own relaxed lattice, with a defect at (0.333, 0.667, 0) and (−0.667, −0.333, 0) of the non-polar parent's cell, in a supercell of 216 sites, changing the defect"], "lab_check": "No measured barrier or binding energy was found, nor any directly measured wall energy, so those are unchecked. The main method met five of six marks on walls' structure and gap, which were set beforehand. At GaN's (10-10) wall one domain's Ga layers lie 7.5 pm along c from the other's N layers, against a measured 8 ± 1 (7% less), and the wall expands by 4.7 pm, against 0 ± 4, which is the miss (1.7% of the planes' spacing; Labat et al., doi:10.1021/acsnano.5b03857). That plane is lower than (11-20), as is seen. The gap there is unchanged within 0.4%, where luminescence suggests a fall of 0.55% (arXiv:1607.04036). That met its mark only barely, so small changes of a gap shouldn't be trusted. In GaN with 31% Sc, the steps between facing columns are 2% larger for the metals, and 15% smaller for N, than those imaged in a film that its authors modelled at that share (arXiv:2312.08645).", "frame": "The wall lies in the xy plane, with the domain A above it and B below, and a step moves it upwards, so that B grows. From the non-polar parent, A's cations are shifted against its anions towards +x, and B's towards −x, and at a 90° wall both towards +z as well. A row is a line of atoms along x.", "meanings": "The binding energy is how far the lowest of the wall's places lies below the defect deep in the domain that it prefers. It's about zero or negative for a defect that repels the wall. The highest climb is the largest rise from any place to a later one as the wall passes, where steps beyond those calculated are taken to have the clean barrier.", "binding_energy_eV": {"r²SCAN+rVV10": 0.064, "r²SCAN": 0.06, "PBEsol": 0.081, "LDA": 0.083, "HSE06": 0.07}, "energy_deep_in_B_less_that_deep_in_A_eV": {"r²SCAN+rVV10": 0.0, "r²SCAN": 0.0, "PBEsol": 0.0, "LDA": 0.0, "HSE06": 0.0}, "clean_wall's_barrier_eV": {"r²SCAN+rVV10": 3.109, "r²SCAN": 3.11, "PBEsol": 2.868, "LDA": 2.976, "HSE06": 3.071}, "highest_climb_to_pass_the_defect_upwards_and_downwards_eV": {"r²SCAN+rVV10": [3.307, 3.243], "r²SCAN": [3.315, 3.254], "PBEsol": [3.077, 2.997], "LDA": [3.168, 3.085], "HSE06": [3.286, 3.217]}, "agreement": "The methods agree on the sign of the defect's binding energy to the wall, and span 28% of the largest value. The methods agree on the sign of the highest climb to pass the defect, in the harder direction, less the clean wall's barrier, and span 11% of the largest value.", "as_the_wall_passes": {"states": ["defect deep in A", "wall 4.9 Å below the pair's middle", "top of band 1", "wall 2.2 Å below the pair's middle", "top of band 2", "wall 0.4 Å above the pair's middle", "top of band 3", "wall 3.1 Å above the pair's middle", "defect deep in B"], "energies_eV": {"r²SCAN+rVV10": [0.0, 0.007, 3.091, 0.01, 3.127, -0.064, 3.243, 0.106, 0.0], "r²SCAN": [0.0, 0.006, 3.09, 0.014, 3.132, -0.06, 3.255, 0.106, 0.0], "PBEsol": [0.0, 0.007, 2.849, -0.002, 2.846, -0.081, 2.997, 0.098, 0.0], "LDA": [0.0, 0.007, 2.957, -0.004, 2.954, -0.083, 3.085, 0.1, 0.0], "HSE06": [0.0, 0.008, 3.04, -0.003, 3.068, -0.07, 3.217, 0.104, 0.0]}}, "in_r²SCAN+rVV10": {"clean_wall_energy_mJ_per_m2": 257, "single_domain": {"lattice_Å": {"a": 3.104, "c": 4.973}, "change_of_polarisation_as_the_wall_passes_by_Berry_phases_µC_per_cm2": 269.7}, "deep_in_A": {"Mg in place of Al": {"distances_to_the_nearest_counter_ions_Å": [1.99, 2.01, 2.04, 2.04, 3.07], "Bader_charge": 1.69}, "Hf in place of Al": {"distances_to_the_nearest_counter_ions_Å": [1.97, 2.03, 2.03, 2.05, 2.96], "Bader_charge": 2.32}, "from_the_first_part_to_the_second_Å": [-0.05, 1.58, -2.77], "furthest_move_of_a_host_atom": "N, by 0.18 Å"}, "deep_in_B": {"Mg in place of Al": {"distances_to_the_nearest_counter_ions_Å": [1.98, 2.01, 2.04, 2.04, 3.07], "Bader_charge": 1.69}, "Hf in place of Al": {"distances_to_the_nearest_counter_ions_Å": [1.97, 2.03, 2.03, 2.05, 2.96], "Bader_charge": 2.32}, "from_the_first_part_to_the_second_Å": [0.05, 1.58, -2.77], "furthest_move_of_a_host_atom": "N, by 0.18 Å"}, "at_the_lowest_of_the_wall's_places": {"Mg in place of Al": {"distances_to_the_nearest_counter_ions_Å": [1.97, 1.99, 2.02, 2.09, 3.06], "Bader_charge": 1.69}, "Hf in place of Al": {"distances_to_the_nearest_counter_ions_Å": [1.96, 2.01, 2.04, 2.05, 2.97], "Bader_charge": 2.32}, "from_the_first_part_to_the_second_Å": [-0.61, 1.58, -2.83], "furthest_move_of_a_host_atom": "N, by 0.18 Å"}}, "from_the_last_filled_level_to_the_first_empty_one_on_the_k-mesh_deep_in_A_deep_in_B_and_at_the_lowest_place_eV": {"r²SCAN+rVV10": [4.81, 4.81, 4.8], "HSE06": [5.68, 5.68, 5.68], "with_the_walls_and_no_defect": {"r²SCAN+rVV10": 5.5, "HSE06": 6.26}}, "structure_in_r²SCAN+rVV10": {"about": "The atoms within 3.9 Å of the first-named part of the defect at the lowest of the wall's places, in Å from it.", "atoms": ["Mg 0.000 0.000 0.000", "N -0.618 -1.647 0.886", "N -0.611 1.684 0.859", "N -0.006 -0.088 -2.020", "N 2.090 0.018 -0.101", "Al 1.891 -0.021 -1.925", "Al -2.461 -1.548 0.810", "Al -2.464 1.586 0.800", "Al 0.016 -1.553 2.613", "Al 0.013 1.586 2.606", "N -3.055 0.017 -0.073", "Al 2.525 -1.534 0.795", "Al 2.533 1.558 0.806", "Al 0.008 -3.082 -0.043", "Al 0.054 3.154 0.013", "Hf -0.614 1.583 -2.834", "Al -0.673 -1.580 -2.844", "N -0.565 0.019 3.494", "N 1.921 -1.537 2.595", "N 1.918 1.570 2.597", "N 1.936 -3.088 -0.081", "N -0.089 -3.083 -1.948", "N 1.972 3.126 -0.051", "Al -3.194 -0.015 -1.932", "N -0.028 3.247 -1.873"]}, "run_times": ["r²SCAN+rVV10 relaxation of the unit cell in our DFT code, with starts or steps proposed by the learned potential PET-MAD, and its Berry phases (4 atoms): 26 s on 8 vCPUs (AMD EPYC).", "r²SCAN+rVV10 relaxations and elastic bands of a clean wall in our DFT code, with starts or steps proposed by the learned potential PET-MAD (36 atoms): 259 s on 8 vCPUs (AMD EPYC).", "r²SCAN+rVV10 single points in our DFT code, with a search for lower electronic states, 2 runs (36 to 216 atoms): 39 to 346 s each on 8 vCPUs (AMD EPYC).", "r²SCAN+rVV10 relaxations and elastic bands of the clean wall in the defect's cell, in our DFT code, with starts or steps proposed by the learned potential PET-MAD (216 atoms): 1,138 s on 16 vCPUs (AMD EPYC).", "r²SCAN+rVV10 relaxations of the defect with the wall at one place, in our DFT code, with starts or steps proposed by the learned potential PET-MAD, 6 runs (216 atoms): 114 to 130 s each on 16 vCPUs (AMD EPYC).", "r²SCAN+rVV10 relaxations in our DFT code, where the defect's forms at the wall's places differed, from each other's: 5 s on 16 vCPUs (AMD EPYC).", "r²SCAN+rVV10 elastic bands of one step of the wall, in our DFT code, with starts or steps proposed by the learned potential PET-MAD, 3 runs (216 atoms): 835 to 1,048 s each on 16 vCPUs (AMD EPYC).", "r²SCAN relaxation of the unit cell in our DFT code, with starts or steps proposed by the learned potential PET-MAD, and its Berry phases (4 atoms): 22 s on 8 vCPUs (AMD EPYC).", "r²SCAN single points in our DFT code, with a search for lower electronic states (216 atoms): 166 s on 8 vCPUs (AMD EPYC).", "PBEsol relaxation of the unit cell in our DFT code, with starts or steps proposed by the learned potential PET-MAD, and its Berry phases (4 atoms): 20 s on 8 vCPUs (AMD EPYC).", "PBEsol single points in our DFT code, with a search for lower electronic states (216 atoms): 149 s on 8 vCPUs (AMD EPYC).", "LDA relaxation of the unit cell in our DFT code, with starts or steps proposed by the learned potential PET-MAD, and its Berry phases (4 atoms): 17 s on 8 vCPUs (AMD EPYC).", "LDA single points in our DFT code, with a search for lower electronic states (216 atoms): 111 s on 8 vCPUs (AMD EPYC).", "HSE06 relaxation of the unit cell in our DFT code, with starts or steps proposed by the learned potential PET-MAD (4 atoms): 19 s on 8 vCPUs (AMD EPYC).", "HSE06 single points in our DFT code, with a search for lower electronic states, 2 runs (216 atoms): 57 to 108 s each on one H200.", "r²SCAN+rVV10 single points in our DFT code, with a search for lower electronic states (216 atoms): 781 s on 16 vCPUs (AMD EPYC).", "r²SCAN single points in our DFT code, with a search for lower electronic states (216 atoms): 594 s on 16 vCPUs (AMD EPYC).", "PBEsol single points in our DFT code, with a search for lower electronic states (216 atoms): 196 s on 16 vCPUs (AMD EPYC).", "LDA single points in our DFT code, with a search for lower electronic states (216 atoms): 210 s on 16 vCPUs (AMD EPYC)."]}